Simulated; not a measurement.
{"formula": "La2Au4Ga3Ge", "space_group": "P-4m2", "property": "orbital make-up of the electronic states", "method": {"name": "r²SCAN, with Löwdin's projections of the states", "program": "our DFT code", "known_error": "In our tests on 61 crystals, our DFT code and VASP agreed within 0.05 eV on a centre and 1 point on a share nine times in ten, but another choice of orbitals often changes a share by 10 to 60% of itself, and typically moves a centre by 0.1 eV, or by 0.3 for an early metal's d and 0.7 for a metal's p."}, "notes": ["Our DFT code projects the states on free atoms' orbitals, made orthogonal by Löwdin's method, and our own script averages over energy, so counts and shares are approximate.", "A shell's centre is the mean energy of the middle 80% of its filled states, over all its element's atoms, and its marks are the means around their 10% and 90% points. Its count includes its share of the bonds, so a formally empty shell has one too.", "Energies are from the Fermi level, and states are counted down to −12 eV, or −17 for La 5d, Ga 4s, Ga 4p, Ge 4s and Ge 4p. A shell may have gaps between its marks, so its centre is a mean and needn't be a level. Weight in a distant band can pull a mark far out, and the centre too.", "Densities of states are of both spins, and are converged to about 5%, except beside narrow peaks and in dips. Those at the Fermi level are averaged over about 0.1 eV, so beside a steep edge they take in its tail.", "The rest of the states lies in shells that aren't named, such as most elements' outer s, or in no orbital, as between the atoms. Most metals' empty p shells aren't projected on, so their neighbours' counts and shares take in part of that weight.", "The d shell of La is wide enough to take in part of the neighbours' states, so its weight in the filled states and at the Fermi level can be too high.", "The f shell of La is empty in the free atom, so its count is mixed in from other states, and its weight in the filled states and at the Fermi level depends much on the projection.", "These states are calculated without spin–orbit coupling, which would split Au 5d."], "values": {"filled_shells": {"La 5d": {"electrons_per_atom": 2.1, "centre_eV": -2.52, "lower_mark_eV": -7.3, "upper_mark_eV": -0.3}, "La 4f": {"electrons_per_atom": 0.2, "centre_eV": -1.92, "lower_mark_eV": -5.7, "upper_mark_eV": -0.2}, "Au 5d": {"electrons_per_atom": 9.5, "centre_eV": -5.21, "lower_mark_eV": -6.4, "upper_mark_eV": -3.7}, "Ga 4s": {"electrons_per_atom": 1.3, "centre_eV": -6.56, "lower_mark_eV": -8.9, "upper_mark_eV": -1.7}, "Ga 4p": {"electrons_per_atom": 2.3, "centre_eV": -3.06, "lower_mark_eV": -6.7, "upper_mark_eV": -0.4}, "Ge 4s": {"electrons_per_atom": 1.5, "centre_eV": -8.77, "lower_mark_eV": -10.8, "upper_mark_eV": -2.8}, "Ge 4p": {"electrons_per_atom": 2.8, "centre_eV": -3.56, "lower_mark_eV": -7.2, "upper_mark_eV": -0.8}}, "states_at_the_fermi_level_per_eV_per_atom": 0.46, "mean_states_per_eV_per_atom_in_ranges_from_the_fermi_level": {"−1.5 to 0 eV": 0.48, "−0.3 to 0 eV": 0.51, "0 to 0.3 eV": 0.46, "0 to 1.5 eV": 0.38}, "shares_at_the_fermi_level_percent": {"La 5d": 35, "Ga 4p": 30, "Au 5d": 10, "Ge 4p": 6, "La 4f": 5, "Ga 4s": 4, "Ge 4s": 1, "the rest": 8}, "states_at_the_fermi_level_per_eV_per_atom_of_its_element": {"La 5d": 0.82, "La 4f": 0.12, "Au 5d": 0.11, "Ga 4s": 0.059, "Ga 4p": 0.47, "Ge 4s": 0.058, "Ge 4p": 0.29}}, "structure": {"cell": {"a": 4.487, "c": 10.383}, "sites": [["La", "2g", 0, 0.5, 0.251], ["Au", "1a", 0, 0, 0], ["Au", "1b", 0.5, 0.5, 0], ["Au", "2g", 0, 0.5, 0.6282], ["Ga", "1c", 0.5, 0.5, 0.5], ["Ga", "2g", 0, 0.5, 0.8712], ["Ge", "1d", 0, 0, 0.5]], "relaxed_in": "r²SCAN", "starting_structure": "a calculated one from the Alexandria database"}, "ground_state": {"method": "r²SCAN", "program": "our DFT code", "energy_above_hull_meV_per_atom": 23, "magnetic_order": "none"}, "notes_on_the_results": {"notes": ["Within 1.5 eV of the Fermi level the density of states, per eV and atom and averaged over about 0.1 eV, is highest (0.57) at −0.25 eV. It stays above half of that from −2.53 to +1.23 eV, which reaches beyond those 1.5 eV. Within 1.5 eV of the Fermi level it is lowest (0.26) at +1.30 eV."]}, "run_times": {"this_property": ["Our DFT code, r²SCAN single point with density of states (10 atoms, 256 k-points, 1,575-point k-mesh for the density of states): 35 s on 16 vCPUs (AMD EPYC)."]}}